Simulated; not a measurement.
{"formula": "Ca3Ti2O7", "space_group": "Cmcm", "property": "large polarons", "method": {"name": "r²SCAN, by Fröhlich's model and Feynman's solution of it, from the band masses, the Born charges and the vibrations at Γ", "program": "dft", "known_error": "In our tests on six simple semiconductors and halides, the electrons' coupling lay within 20% of the value that follows from measurements in five (listed by Devreese, arXiv:cond-mat/0004497) and was half of it in CuCl (whose measured phonon we took from memory), and holes, edges of d or f bands and compounds of Pb, Bi or Po weren't tested."}, "notes": ["The remaining notes are on the crystal's structure and ground state.", "The gap in r²SCAN is typically 20 to 30% too narrow, by our tests."], "caution": "Some of these results are doubtful; see the notes after them.", "values": {"electron_frohlich_coupling": null, "electron_polaron_binding_meV": null, "electron_polaron_mass_m_e": null, "hole_frohlich_coupling": null, "hole_polaron_binding_meV": null, "hole_polaron_mass_m_e": null, "mean_longitudinal_polar_phonon_meV": null}, "structure": {"cell": {"a": 19.218, "b": 5.489, "c": 5.41}, "sites": [["Ca", "4c", 0, 0.2415, 0.25], ["Ca", "8g", 0.1864, 0.2354, 0.25], ["Ti", "8g", 0.1002, 0.7469, 0.25], ["O", "4c", 0, 0.6717, 0.25], ["O", "8e", 0.0839, 0, 0], ["O", "8e", 0.3858, 0, 0], ["O", "8g", 0.1986, 0.8175, 0.25]], "relaxed_in": "r²SCAN", "starting_structure": "a calculated one from the Open Quantum Materials Database"}, "ground_state": {"method": "r²SCAN", "program": "dft", "energy_above_hull_meV_per_atom": 20, "magnetic_order": "none"}, "notes_on_the_results": {"notes": ["A vibration at Γ is imaginary, at 102i cm⁻¹, so the crystal would distort. That vibration's kinetic energy is 66% O and 34% Ca. The model can't be solved with that vibration. ε∞, which doesn't depend on the vibrations, is 4.92.", "The remaining notes are on the crystal's structure and ground state.", "Another structure of this formula, one from the Materials Project in space group Cmc2_1, lies 9 meV per atom below the crystal."]}, "run_times": {"this_property": ["r²SCAN DFPT Γ-point phonons, permittivity and Born charges with their ground state (24 atoms, 75 k-points, further k-points of its own for the field's response): 96 s on 16 vCPUs (Intel Xeon).", "r²SCAN single point with band energies, 2 runs (24 atoms, 36 k-points): 14 s (bands at 56 k-points) and 22 s (bands at 204 k-points) on 16 vCPUs (Intel Xeon).", "r²SCAN single point with band energies, 3 runs (24 atoms, 36 k-points): from 10 s (bands at 1 k-point) to 18 s (bands at 4 k-points) on 4 vCPUs (Intel Xeon), summing to 40 s.", "Together these used 38 vCPU-minutes."]}}